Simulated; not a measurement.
{"material": "amorphous SiO₂/largely crystalline HfO₂ with an oxide layer of 75% Lu and 25% Ga", "family": "dipole layers between amorphous silica and largely crystalline hafnia", "design": {"dopant": "Ga", "codopant": "Lu", "share": 75}, "added_cations_1e14_per_cm2": {"Ga": 1.81, "Lu": 5.44}, "method": "Learned potentials made this structure. NEP89 quenched the two films, and PET-MAD relaxed them, and then, with every mass set to 25 u, melted the middle of the stack at 5000 K, held it at 3200 K for 4.5 ps, cooled it to 1400 K in 9 ps and then to 100 K, and relaxed it. r²SCAN at 500 eV (PAW, Γ point, dipole correction) then relaxed it for up to 12 steps, towards 0.12 eV/Å. Atoms tagged 0 stayed where the potentials put them, and those tagged 2 moved as one body. The undoped stacks' and crystalline oxides' values were calculated beforehand in the DFT code, with the same PAW files. A threshold shift is the vacuum step of a blank, which is the same stack with a layer of HfO₂, less this stack's.", "check_against_measurements": "This method missed its check: for six elements, differences between mean shifts were 0.32 V off, where 0.25 was allowed and predicting no change gives 0.44. That supports a large change's direction, and not its size. The other quantities are unchecked. No measured shift was compared for Ga. No measured shift was compared for Lu.", "limits": "There is no silicon channel, gate metal or fixed charge, and the layer was put at the interface by hand. The potentials have no explicit long-range electrostatics. PET-MAD's energies favour large dipoles more than r²SCAN's do, so it probably exaggerates differences between layers. The slab's free faces can set its gap. The melt's height is fixed by an assumed volume for each oxide, which the added thickness mostly repeats.", "note": "This is one small glass. Its step scatters from glass to glass by 0.6 to 1.2 V, depending on the layer, so only the mean of many is a prediction. A state's shares are as the DFT code divides it among the atoms, and another division would give other shares.", "zero_of_the_shifts": "The blank only adds HfO₂ to HfO₂, which should shift nothing, yet its vacuum step lies 0.26 ± 0.05 V from that of the stack with no layer, for an unknown cause. So the zero of these shifts is unsure by about that much, and those from the blank were mostly more negative than the measured ones. This layer's mean shift is negative from the blank and positive from the stack with no layer, so the calculation doesn't show which way it moves a threshold.", "threshold_shift_of_all_cells_V": {"mean": -0.138, "standard_error": 0.07, "cells": 128, "mean_from_the_stack_with_no_layer": 0.127}, "r2SCAN": {"vacuum_step_hafnia_less_silica_eV": -0.447, "slab_gap_eV": 3.524, "highest_filled_state_shares": {"O": 0.95, "Si": 0.0, "Hf": 0.05, "Ga": 0.0, "Lu": 0.0}, "lowest_empty_state_shares": {"O": 0.45, "Si": 0.0, "Hf": 0.54, "Ga": 0.0, "Lu": 0.0}, "threshold_shift_V": -1.193, "largest_force_left_eV_per_angstrom": 0.416, "dopants": {"Ga": {"effective_coordination_number": 3.96, "oxygen_bond_angstrom": 1.847, "share_of_its_oxygens_on_Si": 0.5, "share_of_its_oxygens_on_Hf": 0.62}, "Lu": {"effective_coordination_number": 4.91, "oxygen_bond_angstrom": 2.176, "share_of_its_oxygens_on_Si": 0.56, "share_of_its_oxygens_on_Hf": 0.52}}, "Si_O_Si_bridges": 39, "oxygens_on_one_Si": 17, "O_O_bonds": 0}, "HSE06_on_that_structure": {"vacuum_step_hafnia_less_silica_eV": -0.556, "slab_gap_eV": 4.571}, "structure_from_the_learned_potentials": {"cell_angstrom": [10.5, 10.5, 29.0], "elements": "O O Si O Si O Si O O O O Si O Si O O Si O O O O O O Si O O O O Si O O O Si Si Si O O Si O O Si O Si O O Si Si O O Si O Si Si O Si Si O O O O O O O O O O O Si O O Si Si O O Hf Hf O O O Hf Hf O O O O Hf Hf O Hf O Hf Hf O O O O O O O Hf Hf O O O O O O O O O Hf Hf O O O Hf Hf O O Hf O Hf O O O O Hf O Hf Hf O Hf Hf O O O O O Hf O Hf O O O O O O O Ga O O Lu Lu Lu Lu O O O O O O Lu Ga Lu", "tags": "00001100111011010101000000110000100001011011001110101111010001100100101011122122111212212221211121221111211112211212122221222111222112221212122111111111111111111111", "positions_angstrom": [[2.664, 7.051, 7.56], [5.564, 3.476, 8.032], [6.219, 0.589, 7.062], [2.446, 10.055, 8.972], [0.652, 3.491, 14.522], [7.43, 7.101, 12.951], [6.163, 3.412, 6.531], [1.375, 8.033, 5.527], [5.158, 1.065, 11.656], [6.942, 6.997, 10.35], [9.814, 7.743, 12.023], [8.824, 4.387, 7.349], [5.18, 6.262, 12.193], [5.208, 2.692, 11.851], [7.292, 1.156, 8.174], [0.992, 5.679, 11.227], [5.41, 6.345, 6.038], [3.887, 7.12, 9.89], [6.736, 7.254, 5.728], [10.416, 10.311, 9.889], [0.376, 8.959, 7.779], [8.032, 5.595, 8.029], [9.531, 3.603, 8.59], [0.558, 3.048, 8.612], [3.46, 4.846, 8.61], [6.916, 9.828, 6.327], [1.279, 9.39, 14.813], [6.741, 3.31, 12.027], [0.179, 8.973, 6.181], [4.008, 6.889, 5.344], [3.392, 2.081, 8.632], [5.607, 4.732, 5.714], [0.47, 4.081, 11.493], [7.649, 8.38, 6.519], [3.836, 6.4, 8.487], [9.908, 4.815, 6.209], [5.872, 1.86, 6.065], [1.984, 9.429, 13.29], [5.21, 6.528, 7.636], [1.187, 8.024, 10.15], [8.902, 7.704, 13.433], [7.77, 8.082, 8.13], [6.265, 7.412, 11.79], [9.483, 6.686, 9.704], [9.162, 8.438, 5.882], [3.307, 0.58, 8.009], [7.982, 6.826, 9.103], [8.884, 9.306, 13.687], [9.389, 4.173, 11.653], [0.934, 4.253, 6.103], [1.101, 3.601, 12.912], [4.21, 3.451, 8.895], [7.858, 0.64, 9.57], [7.662, 9.795, 10.31], [0.989, 9.379, 9.2], [5.026, 10.3, 12.754], [0.987, 2.714, 5.482], [4.561, 3.403, 10.515], [1.383, 4.032, 7.633], [1.86, 5.415, 5.47], [4.829, 0.07, 7.758], [0.995, 3.207, 10.194], [8.578, 1.688, 10.495], [2.594, 0.757, 6.554], [7.766, 3.491, 6.55], [5.793, 0.289, 14.061], [0.278, 0.039, 5.674], [2.464, 6.873, 5.94], [5.6, 8.89, 12.054], [0.528, 1.597, 7.863], [0.087, 7.026, 10.79], [1.073, 1.298, 6.333], [9.998, 5.406, 17.488], [1.61, 4.351, 15.446], [0.612, 5.188, 19.069], [2.471, 8.682, 23.236], [1.001, 8.685, 21.842], [8.646, 2.886, 17.822], [8.972, 8.693, 21.635], [2.473, 1.68, 23.235], [7.399, 9.984, 17.414], [10.468, 0.134, 20.023], [10.492, 6.918, 19.941], [1.326, 10.433, 23.656], [9.118, 1.399, 13.157], [2.472, 5.178, 23.233], [10.389, 3.431, 22.12], [10.351, 3.523, 19.993], [7.726, 5.184, 23.22], [3.77, 6.931, 23.605], [5.135, 6.932, 22.13], [5.542, 1.579, 19.136], [3.769, 10.431, 23.611], [7.549, 0.852, 19.195], [8.874, 0.246, 16.196], [2.231, 9.636, 19.316], [8.972, 1.682, 21.638], [4.651, 3.26, 13.275], [1.004, 5.181, 21.837], [5.133, 10.432, 22.132], [4.018, 5.268, 19.464], [3.842, 3.009, 16.147], [2.369, 4.495, 18.365], [5.508, 8.683, 18.023], [3.718, 8.686, 21.65], [2.774, 0.142, 16.547], [5.114, 6.899, 20.083], [5.131, 3.434, 19.935], [3.462, 1.767, 18.613], [6.248, 8.683, 21.836], [5.136, 3.431, 22.129], [10.044, 0.314, 14.62], [4.918, 5.585, 17.747], [6.25, 1.68, 21.843], [7.258, 8.429, 16.144], [10.391, 6.932, 22.118], [0.224, 8.736, 19.174], [9.023, 6.936, 23.588], [6.58, 10.43, 23.654], [7.725, 8.684, 23.221], [8.976, 5.184, 21.635], [4.038, 8.475, 19.436], [1.325, 3.432, 23.656], [9.021, 10.435, 23.598], [3.722, 1.679, 21.649], [4.843, 10.438, 20.025], [2.303, 1.966, 16.812], [0.795, 10.347, 12.68], [7.727, 1.681, 23.226], [10.387, 10.435, 22.123], [3.77, 3.428, 23.605], [8.446, 4.182, 16.39], [2.12, 1.031, 19.817], [6.25, 5.184, 21.835], [6.58, 3.436, 23.651], [1.328, 6.93, 23.651], [8.87, 8.874, 18.351], [9.02, 3.434, 23.591], [5.719, 7.126, 16.633], [3.722, 5.178, 21.649], [9.348, 1.827, 19.317], [1.004, 1.683, 21.841], [6.582, 6.934, 23.649], [9.489, 6.878, 14.631], [0.716, 8.294, 17.307], [2.695, 6.886, 19.316], [0.862, 1.914, 15.102], [0.875, 1.723, 18.357], [8.435, 2.698, 12.058], [6.9, 3.536, 15.228], [3.437, 10.158, 13.134], [9.408, 10.212, 11.68], [3.132, 6.538, 11.659], [6.104, 4.879, 13.703], [9.164, 7.344, 16.662], [7.476, 5.925, 16.7], [2.235, 7.925, 12.801], [9.606, 3.85, 14.791], [5.952, 1.051, 17.216], [3.483, 7.562, 16.434], [5.014, 5.957, 15.086], [3.315, 5.233, 16.258], [2.24, 8.879, 16.367], [5.479, 1.955, 15.304]]}, "structure_after_r2SCAN": {"cell_angstrom": [10.5, 10.5, 29.0], "elements": "O O Si O Si O Si O O O O Si O Si O O Si O O O O O O Si O O O O Si O O O Si Si Si O O Si O O Si O Si O O Si Si O O Si O Si Si O Si Si O O O O O O O O O O O Si O O Si Si O O Hf Hf O O O Hf Hf O O O O Hf Hf O Hf O Hf Hf O O O O O O O Hf Hf O O O O O O O O O Hf Hf O O O Hf Hf O O Hf O Hf O O O O Hf O Hf Hf O Hf Hf O O O O O Hf O Hf O O O O O O O Ga O O Lu Lu Lu Lu O O O O O O Lu Ga Lu", "tags": "00001100111011010101000000110000100001011011001110101111010001100100101011122122111212212221211121221111211112211212122221222111222112221212122111111111111111111111", "positions_angstrom": [[2.664, 7.051, 7.56], [5.564, 3.476, 8.032], [6.219, 0.589, 7.062], [2.446, 10.055, 8.972], [0.947, 3.561, 14.375], [7.531, 7.187, 12.933], [6.163, 3.412, 6.531], [1.375, 8.033, 5.527], [5.301, 1.11, 11.54], [7.034, 6.992, 10.348], [9.878, 7.774, 11.935], [8.824, 4.387, 7.349], [5.298, 6.291, 12.168], [5.322, 2.731, 11.789], [7.292, 1.156, 8.174], [1.055, 5.69, 11.181], [5.41, 6.345, 6.038], [3.916, 7.097, 9.898], [6.736, 7.254, 5.728], [10.453, 10.324, 9.883], [0.376, 8.959, 7.779], [8.032, 5.595, 8.029], [9.531, 3.603, 8.59], [0.558, 3.048, 8.612], [3.46, 4.846, 8.61], [6.916, 9.828, 6.327], [1.541, 9.444, 14.778], [6.852, 3.354, 11.94], [0.179, 8.973, 6.181], [4.008, 6.889, 5.344], [3.392, 2.081, 8.632], [5.607, 4.732, 5.714], [0.547, 4.094, 11.432], [7.649, 8.38, 6.519], [3.836, 6.4, 8.487], [9.908, 4.815, 6.209], [5.872, 1.86, 6.065], [2.167, 9.464, 13.225], [5.21, 6.528, 7.636], [1.244, 8.023, 10.1], [9.037, 7.73, 13.386], [7.77, 8.082, 8.13], [6.367, 7.451, 11.767], [9.56, 6.674, 9.631], [9.162, 8.438, 5.882], [3.307, 0.58, 8.009], [8.04, 6.827, 9.088], [9.124, 9.318, 13.702], [9.477, 4.207, 11.642], [0.934, 4.253, 6.103], [1.272, 3.505, 12.743], [4.21, 3.451, 8.895], [7.865, 0.665, 9.582], [7.724, 9.808, 10.309], [1.004, 9.38, 9.19], [5.174, 10.347, 12.638], [0.987, 2.714, 5.482], [4.598, 3.444, 10.499], [1.383, 4.032, 7.633], [1.86, 5.415, 5.47], [4.829, 0.07, 7.758], [1.048, 3.202, 10.152], [8.605, 1.717, 10.479], [2.594, 0.757, 6.554], [7.766, 3.491, 6.55], [5.994, 0.334, 13.911], [0.278, 0.039, 5.674], [2.464, 6.873, 5.94], [5.698, 8.923, 11.963], [0.528, 1.597, 7.863], [0.153, 7.028, 10.728], [1.073, 1.298, 6.333], [10.356, 5.28, 17.287], [1.94, 4.659, 14.962], [0.975, 5.102, 18.896], [2.654, 8.506, 22.994], [1.184, 8.509, 21.6], [8.884, 2.785, 17.643], [9.155, 8.517, 21.393], [2.656, 1.504, 22.993], [7.701, 9.853, 17.286], [10.732, -0.036, 19.809], [10.638, 6.749, 19.731], [1.509, 10.258, 23.415], [9.29, 1.429, 13.13], [2.655, 5.002, 22.991], [10.572, 3.256, 21.878], [10.625, 3.388, 19.764], [7.909, 5.008, 22.978], [3.953, 6.755, 23.364], [5.318, 6.757, 21.888], [5.833, 1.39, 18.99], [3.952, 10.255, 23.369], [7.832, 0.706, 19.012], [9.24, 0.225, 16.169], [2.481, 9.43, 19.041], [9.155, 1.507, 21.396], [4.782, 3.294, 13.217], [1.187, 5.005, 21.595], [5.316, 10.256, 21.891], [4.252, 5.011, 19.245], [4.087, 3.097, 15.97], [2.641, 4.16, 18.048], [6.056, 8.561, 17.964], [3.901, 8.51, 21.408], [3.128, 0.234, 16.364], [5.199, 6.735, 19.832], [5.397, 3.261, 19.723], [3.735, 1.663, 18.506], [6.431, 8.508, 21.595], [5.319, 3.256, 21.888], [10.332, 0.378, 14.57], [5.188, 5.476, 17.586], [6.433, 1.505, 21.601], [7.613, 8.335, 15.937], [10.574, 6.757, 21.877], [0.466, 8.572, 19.041], [9.206, 6.76, 23.346], [6.762, 10.254, 23.413], [7.908, 8.508, 22.98], [9.159, 5.009, 21.393], [4.27, 8.272, 18.993], [1.508, 3.257, 23.415], [9.204, 10.259, 23.356], [3.905, 1.503, 21.407], [5.004, 10.235, 19.756], [2.609, 2.032, 16.774], [0.952, 10.352, 12.625], [7.91, 1.506, 22.984], [10.57, 10.259, 21.881], [3.953, 3.252, 23.364], [8.738, 4.122, 16.27], [2.43, 0.807, 19.656], [6.433, 5.008, 21.594], [6.764, 3.26, 23.409], [1.511, 6.754, 23.409], [9.161, 8.729, 18.165], [9.203, 3.258, 23.349], [6.148, 7.036, 16.572], [3.905, 5.003, 21.408], [9.665, 1.7, 19.08], [1.187, 1.508, 21.599], [6.764, 6.758, 23.408], [9.681, 6.79, 14.462], [1.003, 8.194, 17.15], [2.733, 6.446, 19.09], [1.186, 2.042, 15.07], [1.165, 1.562, 18.218], [8.546, 2.719, 12.059], [7.133, 3.561, 15.099], [3.597, 10.216, 13.028], [9.495, 10.235, 11.688], [3.225, 6.472, 11.684], [6.238, 4.904, 13.637], [9.542, 7.243, 16.508], [7.805, 5.861, 16.678], [2.388, 7.947, 12.758], [9.898, 3.851, 14.685], [6.206, 0.938, 17.059], [3.832, 7.816, 16.875], [5.195, 6.108, 15.018], [3.555, 5.225, 16.163], [2.502, 9.015, 16.389], [5.72, 1.954, 15.23]]}, "run_times": ["melt and quench of 2 cells with the learned potential PET-MAD, 64 runs (164 atoms): 2,304 to 6,166 s each on 4 vCPUs (AMD EPYC, Intel Xeon).", "r²SCAN relaxation, 128 runs (164 atoms): 111 to 1,505 s each on 16 vCPUs (AMD EPYC, Intel Xeon).", "HSE06 single point, 4 runs (164 atoms): 470 to 1,416 s each on 16 vCPUs (AMD EPYC, Intel Xeon)."]}